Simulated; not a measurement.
{"material": "La₄Rh₃ on AlAs(001)", "family": "metallic compounds on III–V and II–VI semiconductors", "design": {"semiconductor": "AlAs", "face": "(001)", "contact": "La4Rh3"}, "name": "La₄Rh₃ on AlAs(001)", "semiconductor": "AlAs", "semiconductor_face": "(001)", "contact": "La4Rh3", "contact_structure": "relaxed from COD 1541074", "contact_space_group": "I-43d", "spin": "none, so any magnetic order is left out", "terminating_element": null, "segregated_element": null, "method": "Periodic cells of alternating semiconductor and contact, each with two interfaces and its own orientation of the contact, which takes the strain. The learned potential PET-MAD chose each cell's endings and arrangement. Our DFT code then relaxed all but the semiconductor's middle in r²SCAN (PAW, 480 eV). A barrier joins r²SCAN's Fermi level to the bulk's HSE06 band edges through the electrostatic potential in that middle, with spin–orbit coupling in the valence edge. It and the interface energy are means of the cell's two interfaces. The interface energy is against the bulk semiconductor and the strained contact, whose strain energy is the learned potential's, at the chemical potentials given, which are in the middle of any range that is left free, and against the pure element for any added atoms. That with no reservoir has each cell at the potentials that favour it least, of those that the two crystals allow. A relaxation has settled once its forces are under 0.12 eV/Å and the next step promises under 0.03 eV, or once they are under 0.35 eV/Å and two steps have gained under 0.03 eV.", "check_against_measurements": {"summary": "This method failed its comparison with measurements on such contacts. Against 47 published barriers of cleanly laid contacts on III–V crystals, nearly all pure metals and two on an antimony-covered face, it was 0.30 eV off (root mean square), and 0.19 eV too low on average. The difference between two contacts on one crystal was 0.22 eV off, which is worse than the 0.17 eV of predicting none, though the difference between two semiconductors under one metal did beat that. These compounds, the ordered alloys and interface energies are unchecked. So these values are this method's, and aren't known to be a real contact's.", "properties": {}}, "notes": ["arsenic's chemical potential is against its layers as r²SCAN relaxed them, which lie much further apart than in grey arsenic", "every interface is clean and at 0 K; the search lets the outer 3 to 4 Å of each crystal mix, which for a reactive metal can take up most or all of the contact, as that may be only 11 Å thick", "the search is short and can miss the lowest arrangement, and the barriers have no image lowering or band bending", "the k-mesh is shifted to leave out the zone's centre, so states at a band's very edge aren't sampled; a negative barrier means that the Fermi level lies in the band, and its size is rough", "VASP supplied the band edges' small steps from the k-mesh to the true extrema, and the spin–orbit shift"], "caution": "Some of these results are doubtful; see the notes after them.", "electron_barrier_eV": 0.37, "hole_barrier_eV": 1.63, "hse06_band_gap_eV": 1.99, "interface_energy_J_per_m2": -0.81, "interface_energy_with_no_reservoir_J_per_m2": -0.2, "values_are": "means over the cells", "cells_without_a_result": 0, "barrier_standard_error_eV": 0.11, "barrier_standard_error_is": "from the difference between a cell's two interfaces", "chemical_potentials_against_the_elements_eV": {"Al": -0.63, "As": -0.63, "La": -0.65, "Rh": -0.87}, "cells": [{"contact_face": "(100)", "contact_strains_percent": [-0.2, -0.2], "area_angstrom2": 80.6, "formula": "Al40As48La28Rh20", "electron_barrier_eV": 0.32, "hole_barrier_eV": 1.68, "interface_energy_J_per_m2": -0.82, "rough_electron_barriers_at_the_semiconductors_upper_and_lower_faces_from_the_field_in_its_middle_eV": [0.17, 0.46], "k_mesh": [4, 4, 1], "largest_force_eV_per_angstrom": 0.085, "relaxation_settled": true, "thickest_mixed_layer_angstrom": 2.8, "contact_atoms": 48, "contact_atoms_over_3.6_angstrom_from_the_semiconductors": 20, "structure_from_the_learned_potential": {"lattice_angstrom": [[4.014, 8.028, 0.0], [-8.028, 4.014, 0.0], [-3.18, 2.938, 39.631]], "species": ["La", "La", "Rh", "Rh", "Rh", "La", "As", "Rh", "As", "Rh", "La", "La", "La", "La", "La", "As", "As", "As", "As", "As", "Al", "Al", "Al", "Al", "Al", "As", "As", "As", "As", "As", "Al", "Al", "Al", "Al", "Al", "As", "As", "As", "As", "As", "Al", "Al", "Al", "Al", "Al", "As", "As", "As", "As", "As", "Al", "Al", "Al", "Al", "Al", "As", "As", "As", "As", "As", "Al", "Al", "Al", "Al", "Al", "As", "As", "As", "As", "As", "Al", "Al", "Al", "Al", "Al", "As", "As", "As", "As", "As", "Al", "Al", "Al", "Al", "Al", "As", "As", "As", "As", "As", "Al", "Al", "Al", "Al", "Al", "As", "As", "As", "As", "As", "La", "La", "La", "La", "La", "Rh", "Rh", "Rh", "La", "As", "Rh", "La", "La", "Rh", "Rh", "La", "La", "Rh", "Rh", "La", "La", "Rh", "La", "La", "Rh", "Rh", "La", "La", "Rh", "La", "La", "Rh", "Rh", "La", "La", "Rh"], "cartesian_positions_angstrom": [[-4.502, 5.443, -15.874], [-0.76, 4.692, -16.205], [-0.005, 8.201, -15.81], [1.962, 6.085, -15.602], [-2.621, 7.196, -15.269], [-3.146, 10.13, -15.591], [-4.28, 2.513, -14.843], [-1.824, 2.311, -15.107], [0.566, 1.422, -14.859], [-0.227, 6.175, -13.923], [1.97, 4.086, -13.304], [-1.907, 8.021, -12.65], [1.994, 8.124, -13.252], [-2.036, 3.962, -12.772], [-6.022, 4.061, -12.44], [-4.045, 10.03, -11.65], [-4.05, 6.092, -11.527], [0.03, 5.924, -11.455], [0.049, 9.994, -11.333], [-0.019, 2.064, -11.426], [2.064, 6.014, -10.037], [-2.041, 5.966, -9.952], [-2.011, 9.999, -9.901], [-6.051, 6.155, -9.931], [-1.964, 1.972, -9.877], [-6.038, 4.053, -8.592], [2.029, 7.97, -8.54], [-2.017, 4.0, -8.506], [-2.027, 7.981, -8.535], [2.022, 4.09, -8.499], [-4.038, 4.009, -7.112], [-8.025, 4.012, -7.106], [-0.003, 4.035, -7.084], [0.015, 8.016, -7.117], [-4.014, 8.026, -7.068], [-0.004, 10.026, -5.706], [-4.021, 6.007, -5.689], [-4.003, 10.042, -5.684], [0.002, 2.008, -5.698], [-0.003, 6.032, -5.681], [2.007, 6.021, -4.257], [-2.007, 2.007, -4.257], [-2.007, 6.021, -4.257], [-2.007, 10.034, -4.257], [-6.021, 6.021, -4.257], [2.007, 8.028, -2.838], [-2.007, 4.014, -2.838], [-2.007, 8.028, -2.838], [-6.021, 4.014, -2.838], [2.007, 4.014, -2.838], [-4.014, 8.028, -1.419], [4.014, 8.028, -1.419], [0.0, 4.014, -1.419], [0.0, 8.028, -1.419], [-4.014, 4.014, -1.419], [-4.014, 10.034, 0.0], [0.0, 2.007, 0.0], [0.0, 6.021, 0.0], [-4.014, 2.007, 0.0], [-4.014, 6.021, 0.0], [-2.007, 6.021, 1.419], [-2.007, 10.034, 1.419], [-6.021, 6.021, 1.419], [2.007, 6.021, 1.419], [-2.007, 2.007, 1.419], [-2.007, 8.028, 2.838], [-6.021, 4.014, 2.838], [2.007, 4.014, 2.838], [2.007, 8.028, 2.838], [-2.007, 4.014, 2.838], [0.0, 4.014, 4.257], [0.0, 8.028, 4.257], [-4.014, 4.014, 4.257], [-4.014, 8.028, 4.257], [0.0, 0.0, 4.257], [0.006, 6.019, 5.703], [-3.989, 2.002, 5.696], [-4.03, 6.02, 5.695], [-4.022, 10.03, 5.688], [-0.004, 2.015, 5.706], [-2.0, 10.034, 7.051], [-2.021, 6.012, 7.074], [-6.029, 6.048, 7.109], [2.014, 6.033, 7.111], [-1.996, 1.974, 7.128], [-1.992, 8.031, 8.49], [-6.062, 4.008, 8.48], [-2.054, 4.011, 8.529], [-5.981, 8.058, 8.593], [2.054, 8.0, 8.599], [-4.106, 4.037, 9.896], [-0.016, 7.973, 9.91], [-0.035, 4.045, 9.894], [-3.915, 8.104, 9.968], [-7.956, 3.953, 10.019], [-0.089, 10.02, 11.335], [-4.017, 6.015, 11.422], [-0.024, 6.02, 11.501], [0.013, 1.985, 11.442], [-3.92, 10.094, 11.672], [-5.988, 7.951, 12.44], [-2.111, 3.935, 12.518], [1.93, 8.126, 12.689], [-1.985, 7.99, 12.948], [-5.854, 4.129, 13.371], [-0.073, 9.827, 13.853], [0.109, 2.294, 13.985], [-3.484, 6.241, 14.091], [-0.121, 5.3, 15.268], [-5.733, 6.947, 15.285], [0.7, 7.794, 15.721], [-4.576, 10.345, 15.588], [-1.83, 2.06, 15.81], [-5.316, 2.226, 16.172], [-7.031, 4.649, 16.091], [-4.116, 4.72, 16.806], [-2.228, 7.747, 16.647], [-5.061, 8.335, 17.315], [-1.354, 4.82, 17.7], [1.156, 6.107, 18.57], [0.734, 2.489, 18.136], [-1.23, 0.299, 18.178], [-3.842, 1.502, 18.84], [-2.988, 10.819, 18.717], [-4.879, 4.361, 19.726], [-1.466, 7.246, 19.312], [-4.108, 7.167, 19.959], [-1.71, 4.027, 20.367], [1.398, 4.068, 21.097], [3.002, 6.511, 21.731], [0.902, 1.439, 21.683], [-1.776, 1.033, 20.828], [-2.482, 9.288, 21.287], [-4.615, 3.15, 22.336], [-0.512, 7.335, 21.944], [-2.549, 5.384, 22.51]]}, "structure_relaxed_in_r2scan": {"lattice_angstrom": [[4.014, 8.028, 0.0], [-8.028, 4.014, 0.0], [-3.284, 3.175, 39.857]], "species": ["La", "La", "Rh", "Rh", "Rh", "La", "As", "Rh", "As", "Rh", "La", "La", "La", "La", "La", "As", "As", "As", "As", "As", "Al", "Al", "Al", "Al", "Al", "As", "As", "As", "As", "As", "Al", "Al", "Al", "Al", "Al", "As", "As", "As", "As", "As", "Al", "Al", "Al", "Al", "Al", "As", "As", "As", "As", "As", "Al", "Al", "Al", "Al", "Al", "As", "As", "As", "As", "As", "Al", "Al", "Al", "Al", "Al", "As", "As", "As", "As", "As", "Al", "Al", "Al", "Al", "Al", "As", "As", "As", "As", "As", "Al", "Al", "Al", "Al", "Al", "As", "As", "As", "As", "As", "Al", "Al", "Al", "Al", "Al", "As", "As", "As", "As", "As", "La", "La", "La", "La", "La", "Rh", "Rh", "Rh", "La", "As", "Rh", "La", "La", "Rh", "Rh", "La", "La", "Rh", "Rh", "La", "La", "Rh", "La", "La", "Rh", "Rh", "La", "La", "Rh", "La", "La", "Rh", "Rh", "La", "La", "Rh"], "cartesian_positions_angstrom": [[-4.547, 5.38, -15.992], [-0.685, 4.504, -16.242], [-0.008, 8.226, -15.561], [1.863, 6.091, -15.71], [-2.666, 7.115, -15.128], [-3.18, 10.166, -15.686], [-4.334, 2.575, -14.892], [-1.853, 2.294, -15.12], [0.526, 1.392, -14.908], [-0.214, 6.049, -13.913], [2.048, 4.088, -13.351], [-1.886, 8.068, -12.774], [1.986, 8.096, -13.282], [-2.015, 3.971, -12.806], [-5.999, 4.091, -12.523], [-4.019, 10.053, -11.576], [-4.04, 6.109, -11.46], [0.022, 5.986, -11.427], [0.04, 10.034, -11.323], [-0.013, 2.049, -11.399], [2.055, 6.029, -10.025], [-2.029, 6.0, -9.942], [-2.016, 10.012, -9.896], [-6.047, 6.145, -9.909], [-1.967, 1.984, -9.867], [-6.033, 4.051, -8.554], [2.019, 7.985, -8.514], [-2.01, 4.021, -8.491], [-2.022, 8.002, -8.505], [2.021, 4.093, -8.489], [-4.028, 4.014, -7.108], [-8.024, 4.015, -7.103], [0.0, 4.039, -7.089], [0.009, 8.023, -7.106], [-4.015, 8.031, -7.072], [-0.002, 10.033, -5.685], [-4.02, 6.014, -5.672], [-4.006, 10.044, -5.668], [0.002, 2.014, -5.683], [-0.002, 6.033, -5.665], [2.007, 6.021, -4.257], [-2.007, 2.007, -4.257], [-2.007, 6.021, -4.257], [-2.007, 10.034, -4.257], [-6.021, 6.021, -4.257], [2.007, 8.028, -2.838], [-2.007, 4.014, -2.838], [-2.007, 8.028, -2.838], [-6.021, 4.014, -2.838], [2.007, 4.014, -2.838], [-4.014, 8.028, -1.419], [4.014, 8.028, -1.419], [0.0, 4.014, -1.419], [0.0, 8.028, -1.419], [-4.014, 4.014, -1.419], [-4.014, 10.034, 0.0], [0.0, 2.007, 0.0], [0.0, 6.021, 0.0], [-4.014, 2.007, 0.0], [-4.014, 6.021, 0.0], [-2.007, 6.021, 1.419], [-2.007, 10.034, 1.419], [-6.021, 6.021, 1.419], [2.007, 6.021, 1.419], [-2.007, 2.007, 1.419], [-2.007, 8.028, 2.838], [-6.021, 4.014, 2.838], [2.007, 4.014, 2.838], [2.007, 8.028, 2.838], [-2.007, 4.014, 2.838], [0.0, 4.014, 4.257], [0.0, 8.028, 4.257], [-4.014, 4.014, 4.257], [-4.014, 8.028, 4.257], [0.0, 0.0, 4.257], [0.018, 6.017, 5.682], [-3.984, 2.002, 5.674], [-4.021, 6.019, 5.671], [-4.014, 10.029, 5.667], [0.006, 2.012, 5.681], [-1.992, 10.029, 7.048], [-2.007, 5.998, 7.063], [-6.017, 6.041, 7.098], [2.026, 6.02, 7.108], [-1.987, 1.972, 7.113], [-1.974, 8.017, 8.448], [-6.044, 4.004, 8.455], [-2.034, 4.001, 8.496], [-5.963, 8.038, 8.559], [2.073, 7.997, 8.554], [-4.086, 4.02, 9.875], [0.006, 7.964, 9.872], [-0.016, 4.01, 9.864], [-3.888, 8.077, 9.944], [-7.935, 3.947, 9.995], [-0.084, 10.002, 11.275], [-3.97, 6.001, 11.386], [-0.001, 5.992, 11.426], [0.055, 1.964, 11.419], [-3.904, 10.071, 11.593], [-5.948, 7.941, 12.407], [-2.086, 3.874, 12.522], [1.935, 8.115, 12.69], [-1.943, 7.952, 12.964], [-5.817, 4.157, 13.438], [-0.075, 9.888, 13.785], [0.135, 2.172, 13.991], [-3.518, 6.203, 14.039], [-0.1, 5.19, 15.28], [-5.64, 7.109, 15.233], [0.628, 7.743, 15.598], [-4.585, 10.348, 15.613], [-1.964, 2.039, 15.857], [-5.337, 2.263, 16.1], [-7.069, 4.602, 16.133], [-4.15, 4.801, 16.869], [-2.188, 7.794, 16.683], [-5.046, 8.3, 17.392], [-1.379, 4.756, 17.69], [1.19, 6.035, 18.706], [0.726, 2.402, 18.092], [-1.279, 0.324, 18.28], [-3.815, 1.492, 18.918], [-3.026, 10.881, 18.856], [-4.949, 4.529, 19.879], [-1.385, 7.133, 19.32], [-4.126, 7.217, 20.051], [-1.794, 4.13, 20.421], [1.266, 4.26, 21.254], [3.082, 6.661, 22.114], [0.775, 1.697, 21.824], [-1.819, 0.976, 20.971], [-2.442, 9.182, 21.181], [-4.814, 3.214, 22.399], [-0.523, 7.386, 22.059], [-2.704, 5.41, 22.594]]}}, {"contact_face": "(100)", "contact_strains_percent": [-0.2, -0.2], "area_angstrom2": 80.6, "formula": "Al40As47La30Rh20", "electron_barrier_eV": 0.42, "hole_barrier_eV": 1.57, "interface_energy_J_per_m2": -0.8, "rough_electron_barriers_at_the_semiconductors_upper_and_lower_faces_from_the_field_in_its_middle_eV": [0.26, 0.57], "k_mesh": [4, 4, 1], "largest_force_eV_per_angstrom": 0.107, "relaxation_settled": true, "thickest_mixed_layer_angstrom": 3.1, "contact_atoms": 50, "contact_atoms_over_3.6_angstrom_from_the_semiconductors": 23, "structure_from_the_learned_potential": {"lattice_angstrom": [[4.014, 8.028, 0.0], [-8.028, 4.014, 0.0], [-1.707, -1.592, 40.158]], "species": ["Rh", "La", "Rh", "La", "Rh", "As", "As", "Rh", "La", "La", "La", "La", "As", "La", "Rh", "As", "As", "As", "Al", "Al", "Al", "Al", "Al", "As", "As", "As", "As", "As", "Al", "Al", "Al", "Al", "Al", "As", "As", "As", "As", "As", "Al", "Al", "Al", "Al", "Al", "As", "As", "As", "As", "As", "Al", "Al", "Al", "Al", "Al", "As", "As", "As", "As", "As", "Al", "Al", "Al", "Al", "Al", "As", "As", "As", "As", "As", "Al", "Al", "Al", "Al", "Al", "As", "As", "As", "As", "As", "Al", "Al", "Al", "Al", "Al", "As", "As", "As", "As", "As", "Al", "Al", "Al", "Al", "Al", "As", "As", "As", "As", "As", "La", "La", "La", "La", "La", "Rh", "Rh", "As", "Rh", "La", "La", "La", "La", "Rh", "Rh", "Rh", "La", "La", "Rh", "La", "La", "Rh", "Rh", "La", "La", "Rh", "La", "La", "Rh", "Rh", "La", "La", "Rh", "La", "La", "Rh", "Rh", "La", "La"], "cartesian_positions_angstrom": [[2.05, 5.439, -16.958], [-2.943, 8.735, -15.681], [-2.753, 3.692, -15.11], [-0.256, 6.128, -14.906], [0.137, 2.732, -14.31], [2.763, 6.379, -14.77], [-0.034, 9.565, -14.332], [-3.372, 6.45, -14.316], [-5.864, 4.028, -13.614], [-5.735, 8.067, -12.735], [-1.965, 3.825, -12.562], [2.118, 8.114, -12.377], [0.335, 1.884, -11.86], [-1.893, 8.108, -12.166], [-4.092, 2.076, -11.797], [-3.944, 5.873, -11.536], [0.082, 5.938, -11.464], [-3.908, 10.116, -11.299], [-5.948, 5.944, -10.071], [-1.768, 10.275, -9.952], [-1.987, 5.935, -9.866], [2.066, 5.971, -9.863], [-2.775, 2.012, -9.806], [-1.978, 8.073, -8.62], [-6.009, 7.934, -8.577], [1.995, 8.047, -8.559], [-2.008, 3.942, -8.491], [-6.024, 4.115, -8.45], [-3.985, 8.03, -7.156], [-0.017, 7.998, -7.112], [-0.025, 0.024, -7.089], [0.034, 3.968, -7.1], [-4.014, 4.06, -7.036], [-0.005, 10.024, -5.7], [-4.002, 6.069, -5.675], [-4.02, 10.03, -5.72], [-0.002, 2.0, -5.669], [-0.001, 5.994, -5.704], [2.007, 6.021, -4.257], [-2.007, 2.007, -4.257], [-2.007, 6.021, -4.257], [-2.007, 10.034, -4.257], [-6.021, 6.021, -4.257], [2.007, 8.028, -2.838], [-2.007, 4.014, -2.838], [-2.007, 8.028, -2.838], [-6.021, 4.014, -2.838], [2.007, 4.014, -2.838], [-4.014, 8.028, -1.419], [4.014, 8.028, -1.419], [0.0, 4.014, -1.419], [0.0, 8.028, -1.419], [-4.014, 4.014, -1.419], [-4.014, 10.034, 0.0], [0.0, 2.007, 0.0], [0.0, 6.021, 0.0], [-4.014, 2.007, 0.0], [-4.014, 6.021, 0.0], [-2.007, 6.021, 1.419], [-2.007, 10.034, 1.419], [-6.021, 6.021, 1.419], [2.007, 6.021, 1.419], [-2.007, 2.007, 1.419], [-2.007, 8.028, 2.838], [-6.021, 4.014, 2.838], [2.007, 4.014, 2.838], [2.007, 8.028, 2.838], [-2.007, 4.014, 2.838], [0.0, 4.014, 4.257], [0.0, 8.028, 4.257], [-4.014, 4.014, 4.257], [-4.014, 8.028, 4.257], [0.0, 0.0, 4.257], [0.028, 6.019, 5.702], [-3.998, 2.002, 5.699], [-4.021, 6.02, 5.68], [-4.031, 10.038, 5.698], [-0.02, 2.008, 5.699], [-2.002, 5.986, 7.056], [-2.009, 10.044, 7.061], [-6.031, 6.074, 7.075], [-2.009, 1.988, 7.139], [2.017, 6.017, 7.151], [-2.064, 8.005, 8.44], [-5.976, 4.056, 8.465], [-1.986, 4.013, 8.547], [-6.012, 8.025, 8.598], [2.007, 8.015, 8.63], [-4.011, 4.033, 9.916], [-0.141, 8.0, 9.891], [-7.903, 4.018, 9.92], [-3.965, 7.998, 9.974], [-0.008, 4.024, 9.994], [-0.06, 10.046, 11.316], [-3.908, 9.991, 11.44], [-3.965, 6.045, 11.539], [0.076, 2.01, 11.568], [-0.118, 6.016, 11.533], [2.009, 7.999, 12.276], [-5.903, 3.902, 12.89], [-5.993, 8.059, 12.849], [-2.125, 3.941, 12.874], [-1.97, 8.068, 13.194], [-4.065, 10.383, 14.042], [-4.102, 5.989, 14.108], [-3.43, 1.2, 14.698], [-3.853, 3.554, 15.233], [-0.113, 1.571, 15.279], [1.841, 6.692, 15.765], [-4.454, 7.76, 16.174], [-1.747, 5.424, 16.317], [0.683, 4.101, 15.588], [-0.96, 8.012, 16.481], [-5.61, 5.245, 16.459], [-2.372, 10.604, 16.576], [0.989, 10.096, 17.635], [3.489, 8.402, 17.82], [0.754, 3.016, 18.549], [0.782, 6.743, 18.856], [-4.825, 9.352, 18.485], [-1.657, 4.447, 19.076], [-2.431, 8.091, 19.289], [-4.432, 5.026, 19.205], [-0.824, 10.148, 20.077], [2.178, 9.937, 20.921], [-3.475, 11.456, 20.328], [1.428, 1.956, 21.227], [0.295, 7.762, 21.19], [-1.266, 5.383, 21.651], [-5.676, 8.713, 21.453], [-3.808, 6.522, 21.867], [-1.957, 8.871, 22.886], [-4.556, 3.872, 22.678], [-2.184, 2.553, 23.481], [-4.064, 10.536, 23.097], [0.458, 1.122, 23.944], [1.227, 7.449, 23.989]]}, "structure_relaxed_in_r2scan": {"lattice_angstrom": [[4.014, 8.028, 0.0], [-8.028, 4.014, 0.0], [-1.788, -1.653, 40.41]], "species": ["Rh", "La", "Rh", "La", "Rh", "As", "As", "Rh", "La", "La", "La", "La", "As", "La", "Rh", "As", "As", "As", "Al", "Al", "Al", "Al", "Al", "As", "As", "As", "As", "As", "Al", "Al", "Al", "Al", "Al", "As", "As", "As", "As", "As", "Al", "Al", "Al", "Al", "Al", "As", "As", "As", "As", "As", "Al", "Al", "Al", "Al", "Al", "As", "As", "As", "As", "As", "Al", "Al", "Al", "Al", "Al", "As", "As", "As", "As", "As", "Al", "Al", "Al", "Al", "Al", "As", "As", "As", "As", "As", "Al", "Al", "Al", "Al", "Al", "As", "As", "As", "As", "As", "Al", "Al", "Al", "Al", "Al", "As", "As", "As", "As", "As", "La", "La", "La", "La", "La", "Rh", "Rh", "As", "Rh", "La", "La", "La", "La", "Rh", "Rh", "Rh", "La", "La", "Rh", "La", "La", "Rh", "Rh", "La", "La", "Rh", "La", "La", "Rh", "Rh", "La", "La", "Rh", "La", "La", "Rh", "Rh", "La", "La"], "cartesian_positions_angstrom": [[2.227, 5.403, -17.087], [-2.836, 8.859, -15.673], [-2.6, 3.631, -15.18], [-0.231, 6.172, -14.952], [0.208, 2.667, -14.272], [2.776, 6.342, -14.806], [0.008, 9.587, -14.296], [-3.234, 6.436, -14.497], [-5.901, 3.987, -13.42], [-5.733, 8.046, -12.735], [-2.064, 3.823, -12.64], [2.142, 8.092, -12.444], [0.287, 1.93, -11.735], [-1.883, 8.106, -12.213], [-4.136, 2.074, -11.728], [-3.951, 5.909, -11.412], [0.06, 5.924, -11.435], [-3.961, 10.099, -11.266], [-5.971, 5.948, -10.004], [-1.807, 10.292, -9.967], [-1.978, 5.933, -9.836], [2.035, 5.98, -9.846], [-2.593, 2.017, -9.902], [-1.992, 8.086, -8.609], [-6.026, 7.954, -8.531], [1.986, 8.047, -8.53], [-2.002, 3.944, -8.464], [-6.038, 4.1, -8.414], [-3.988, 8.028, -7.154], [-0.03, 8.007, -7.121], [-0.038, 0.014, -7.082], [0.02, 3.979, -7.08], [-4.015, 4.05, -7.044], [-0.004, 10.023, -5.681], [-4.003, 6.061, -5.661], [-4.017, 10.023, -5.694], [-0.005, 1.999, -5.648], [-0.002, 6.009, -5.683], [2.007, 6.021, -4.257], [-2.007, 2.007, -4.257], [-2.007, 6.021, -4.257], [-2.007, 10.034, -4.257], [-6.021, 6.021, -4.257], [2.007, 8.028, -2.838], [-2.007, 4.014, -2.838], [-2.007, 8.028, -2.838], [-6.021, 4.014, -2.838], [2.007, 4.014, -2.838], [-4.014, 8.028, -1.419], [4.014, 8.028, -1.419], [0.0, 4.014, -1.419], [0.0, 8.028, -1.419], [-4.014, 4.014, -1.419], [-4.014, 10.034, 0.0], [0.0, 2.007, 0.0], [0.0, 6.021, 0.0], [-4.014, 2.007, 0.0], [-4.014, 6.021, 0.0], [-2.007, 6.021, 1.419], [-2.007, 10.034, 1.419], [-6.021, 6.021, 1.419], [2.007, 6.021, 1.419], [-2.007, 2.007, 1.419], [-2.007, 8.028, 2.838], [-6.021, 4.014, 2.838], [2.007, 4.014, 2.838], [2.007, 8.028, 2.838], [-2.007, 4.014, 2.838], [0.0, 4.014, 4.257], [0.0, 8.028, 4.257], [-4.014, 4.014, 4.257], [-4.014, 8.028, 4.257], [0.0, 0.0, 4.257], [0.02, 6.022, 5.676], [-4.003, 2.006, 5.675], [-4.021, 6.02, 5.661], [-4.034, 10.04, 5.675], [-0.02, 2.009, 5.674], [-2.005, 6.003, 7.051], [-2.013, 10.052, 7.052], [-6.033, 6.07, 7.065], [-2.012, 2.0, 7.119], [2.009, 6.029, 7.13], [-2.07, 8.023, 8.418], [-5.993, 4.055, 8.443], [-1.994, 4.022, 8.503], [-6.023, 8.033, 8.541], [2.0, 8.03, 8.579], [-4.016, 4.037, 9.884], [-0.14, 8.018, 9.858], [-7.931, 4.025, 9.891], [-3.986, 8.035, 9.937], [-0.01, 4.027, 9.948], [-0.085, 10.059, 11.295], [-3.953, 10.02, 11.396], [-3.982, 6.053, 11.42], [0.05, 2.021, 11.507], [-0.1, 6.021, 11.445], [1.962, 8.033, 12.298], [-5.935, 3.917, 12.891], [-5.981, 8.068, 12.889], [-2.153, 3.98, 12.898], [-2.017, 8.038, 13.188], [-4.048, 10.45, 13.996], [-4.019, 5.971, 13.959], [-3.576, 1.15, 14.759], [-3.696, 3.583, 15.168], [-0.295, 1.598, 15.264], [1.868, 6.675, 15.804], [-4.342, 7.787, 16.263], [-1.662, 5.336, 16.392], [0.78, 3.996, 15.463], [-1.05, 7.92, 16.562], [-5.493, 5.338, 16.266], [-2.234, 10.716, 16.531], [0.995, 9.935, 17.81], [3.358, 8.335, 17.812], [0.712, 2.906, 18.652], [0.846, 6.645, 19.018], [-4.787, 9.411, 18.622], [-1.638, 4.368, 19.12], [-2.394, 8.079, 19.408], [-4.341, 5.024, 19.235], [-0.84, 10.232, 20.222], [2.172, 9.808, 21.266], [-3.405, 11.468, 20.35], [1.452, 1.877, 21.261], [0.13, 7.739, 21.31], [-1.257, 5.277, 21.806], [-5.635, 8.649, 21.648], [-3.765, 6.511, 22.029], [-1.987, 8.906, 23.134], [-4.559, 3.953, 22.84], [-2.128, 2.542, 23.739], [-4.105, 10.533, 23.247], [0.49, 1.021, 24.23], [1.243, 7.354, 24.165]]}}], "notes_on_the_results": {"notes": ["in cells 1 and 2 the two interfaces together are rich in the semiconductor's anions, as the search could choose among a face's endings and add atoms; a real contact with fewer to draw on could have another barrier", "in all of its cells the two crystals have mixed, so the interface isn't abrupt: the barrier there is that of the mixed layer found, and not of the contact's own crystal and face, and the interface energy includes the heat of that reaction, as far as this thin cell and short search let it go", "the search could add or remove atoms at the chemical potentials given, as if from a reservoir, and the interface energy includes what that gained; had the two crystals been their only source, with pure elements left over, the same cells would give −0.20 J/m², or less if those elements reacted in turn", "in cells 1 and 2 the thin contact has sheared, changed its structure or lost its order, as most atoms in its middle have left its crystal's sites, and the interface energy includes what that gained"]}, "run_times": ["structure search with the learned potential PET-MAD, 2 runs (136 to 137 atoms): 604 to 714 s each on 16 vCPUs (AMD EPYC).", "r²SCAN relaxation in our DFT code, 2 runs (136 to 137 atoms): 282 to 381 s each on 16 vCPUs (Intel Xeon).", "r²SCAN single point in our DFT code (136 atoms): 2,821 s on 16 vCPUs (Intel Xeon).", "r²SCAN single point in our DFT code (137 atoms): 453 s on 16 vCPUs (Intel Xeon)."]}